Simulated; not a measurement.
{"formula": "Au4Al", "space_group": "Cmmm", "property": "plasma frequency and Fermi velocity", "method": {"name": "r²SCAN", "program": "The DFT code and BoltzTraP2 26.3.1", "known_error": "In our tests on 28 metals, its plasma frequencies missed the measured ones by 13% in the median and were mostly too high, most of all in the magnets Fe and FeSn, at 1.7 and 2.6 times the measured."}, "notes": ["BoltzTraP2 interpolated the bands from 360 irreducible k-points. The sums over the Fermi surface are at 300 K, without spin–orbit coupling. The plasma frequency is Drude's, unscreened. All electrons are taken to have one mean free path λ, which isn't calculated. Correlations that make electrons heavier are left out."], "caution": "The crystal's structure or ground state is in some doubt; see the notes after the results.", "values": {"plasma_frequency_eV": 7.37, "rms_fermi_velocity_1e5_m_per_s": 12.0, "resistivity_times_mean_free_path_1e-16_ohm_m2": 11.2, "lowest_plasma_frequency_eV": 7.06, "highest_plasma_frequency_eV": 7.73, "resistivity_times_mean_free_path_along_best_axis_1e-16_ohm_m2": 10.9, "resistivity_times_mean_free_path_along_worst_axis_1e-16_ohm_m2": 11.9}, "structure": {"cell": {"a": 4.286, "b": 9.856, "c": 4.282}, "sites": [["Au", "4i", 0, 0.3524, 0], ["Au", "4j", 0, 0.1465, 0.5], ["Al", "2a", 0, 0, 0]], "relaxed_in": "r²SCAN", "starting_structure": "a calculated one from the Alexandria database"}, "ground_state": {"method": "r²SCAN", "program": "dft", "energy_above_hull_meV_per_atom": 22, "magnetic_order": "none"}, "notes_on_the_results": {"notes": ["The plasma frequency is 7.73 eV along b, 7.30 along c and 7.06 along a, with a root mean square of 7.37. On their own k-mesh, these sums have 0.26 states per eV and atom at the Fermi level.", "The resistivity times λ is 10.9 × 10⁻¹⁶ Ω m² along b, 11.0 along c and 11.9 along a, with a harmonic mean of 11.2.", "The remaining notes are on the crystal's structure and ground state.", "The crystal lies 22 meV per atom above another structure of this formula, a measured one (COD 1523317) in space group P2_13."]}, "run_times": {"this_property": ["r²SCAN single point with band energies, 3 runs (5 atoms, 504 k-points): from 9 s (bands at 150 k-points) to 17 s (bands at 320 k-points) on 4 vCPUs (Intel Xeon), summing to 37 s.", "BoltzTraP2, band interpolation and Boltzmann transport, 2 runs (5 atoms, 4 bands): 7 s (150 irreducible k-points) and 8 s (360 irreducible k-points) on 4 vCPUs (Intel Xeon).", "Together these used 3.5 vCPU-minutes."]}}